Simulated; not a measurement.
{"formula": "Ag4MnGe2S7", "space_group": "Cc", "property": "band gap", "method": {"name": "HSE06, without phonons or spin–orbit coupling", "program": "dft", "known_error": "In our tests on eight chalcogenides of divalent manganese, HSE06 missed the measured gap by 0.3 eV on average, and was about 1 eV too narrow in the one oxide."}, "notes": ["Whether the gap is direct is judged in the zone of the magnetic cell, which is twice as large as the crystal's primitive cell and folds its bands.", "The remaining notes are on the crystal's structure and ground state.", "r²SCAN can choose the wrong magnetic order, or give one to a crystal that really has none."], "structure": {"cell": {"a": 17.499, "b": 6.776, "c": 10.463, "beta": 93.29}, "sites": [["Ag", "4a", 0, 0.1222, 0], ["Ag", "4a", 0.0596, 0.3164, 0.3444], ["Ag", "4a", 0.2143, 0.3017, 0.0687], ["Ag", "4a", 0.2771, 0.1676, 0.4489], ["Mn", "4a", 0.4307, 0.1805, 0.1574], ["Ge", "4a", 0.1408, 0.1731, 0.7396], ["Ge", "4a", 0.3533, 0.3265, 0.7943], ["S", "4a", 0.0495, 0.2073, 0.582], ["S", "4a", 0.1042, 0.3332, 0.9072], ["S", "4a", 0.1745, 0.135, 0.2705], ["S", "4a", 0.245, 0.3348, 0.6575], ["S", "4a", 0.3353, 0.1785, 0.9788], ["S", "4a", 0.3846, 0.3615, 0.3368], ["S", "4a", 0.4443, 0.1753, 0.6916]], "relaxed_in": "r²SCAN", "starting_structure": "a guess, made by putting other elements into another crystal's structure, and relaxing or resizing it with learned potentials"}, "values": {"band_gap_eV": 2.16, "gap_type": "direct", "least_direct_gap_eV": 2.16}, "ground_state": {"method": "r²SCAN", "program": "dft", "energy_above_hull_meV_per_atom": 1, "band_gap_eV": 1.41, "magnetic_order": "antiferromagnetic"}, "run_times": {"this_property": ["HSE06 single point with band energies (56 atoms, 4 k-points, bands at 1 k-point, spin-polarised): 1.9 min on 32 vCPUs (AMD EPYC)."]}}